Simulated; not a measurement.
{"formula": "K3Hg2ZnF9", "space_group": "P-3m1", "property": "spin–orbit splittings at the band edges", "method": {"name": "r²SCAN with spin–orbit coupling", "program": "dft", "known_error": "In our tests on 11 semiconductors with no atom heavier than tellurium, r²SCAN's split-off energies were typically 5% under the measured ones (in Carrier and Wei, arXiv:cond-mat/0403409), while its gaps are usually too narrow, and its spin splittings have had only one test against measurement (Sakano et al., arXiv:1205.3005)."}, "notes": ["The bands, and so the gap, were made self-consistent with spin–orbit coupling, with no atom moved.", "The crystal has an inversion, which with time reversal keeps every level twofold, so no band's spins are split.", "The remaining notes are on the crystal's structure and ground state.", "The gap of a halide in r²SCAN is typically 25 to 35% too narrow, by our tests."], "values": {"r²SCAN_gap_without_the_coupling_eV": 1.78, "r²SCAN_gap_with_the_coupling_eV": 1.7, "valence_top_at": "A", "conduction_bottom_at": "Γ", "valence_spin_splitting_meV": 0, "valence_spin_splitting_coefficient_α_eV_Å": 0, "conduction_spin_splitting_meV": 0, "conduction_spin_splitting_coefficient_α_eV_Å": 0}, "structure": {"cell": {"a": 6.154, "c": 7.537}, "sites": [["K", "1a", 0, 0, 0], ["K", "2d", "1/3", "2/3", 0.3261], ["Hg", "2d", "1/3", "2/3", 0.8144], ["Zn", "1b", 0, 0, 0.5], ["F", "3e", 0.5, 0, 0], ["F", "6i", 0.1541, 0.8459, 0.6533]], "relaxed_in": "r²SCAN", "starting_structure": "a calculated one from the Alexandria database"}, "ground_state": {"method": "r²SCAN", "program": "dft", "energy_above_hull_meV_per_atom": 38, "magnetic_order": "none"}, "notes_on_the_results": {"notes": ["Without the coupling, neither edge is a threefold level that lies clear of the other bands, so no split-off energy is given."]}, "run_times": {"this_property": ["r²SCAN+SOC single point with band energies (15 atoms, 36 k-points, with a search for the band edges over many further k-points): 13 s on 16 vCPUs (Intel Xeon)."]}}